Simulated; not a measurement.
{"formula": "TaPdTe5", "space_group": "Cmcm", "property": "one free layer's structure and bands, and the energy to peel it off the crystal", "method": {"name": "r²SCAN+rVV10", "program": "dft", "known_error": "In our tests its exfoliation energies lay within the wide scatter of measurements for three crystals and 35% under the one measurement for a fourth, and of gapless layers only graphene has been compared, whose work function it put 0.3 eV too low."}, "notes": ["The layer's values leave out spin–orbit coupling.", "The shortest contact between the crystal's layers is Te–Te.", "The layer was relaxed with about 14 Å of vacuum between its images, keeping its symmetry, and wasn't tested for distortions or unstable vibrations. Its cell is converged to about 0.3% by its stress, with any steps made between relaxations in fixed cells.", "The space group and the ground state are the bulk crystal's, as are the sizes of the errors in the later notes, though their warnings about the method hold for the layer too."], "structure": {"free_layer": {"layer_group_in_its_standard_setting": "pmma", "cell": {"a": 3.739, "b": 15.45, "gamma": 90.0}, "columns": ["element", "x", "y", "height_Å"], "atoms": [["Pd", 0.0, 0.0, 0.0], ["Pd", 0.0, 0.5, 0.0], ["Ta", 0.5, 0.25, -0.065], ["Ta", 0.5, 0.75, 0.065], ["Te", 0.0, 0.25, -2.216], ["Te", 0.5, 0.0831, -1.453], ["Te", 0.5, 0.4169, -1.453], ["Te", 0.0, 0.6485, -1.419], ["Te", 0.0, 0.8515, -1.419], ["Te", 0.0, 0.1485, 1.419], ["Te", 0.0, 0.3515, 1.419], ["Te", 0.5, 0.5831, 1.453], ["Te", 0.5, 0.9169, 1.453], ["Te", 0.0, 0.75, 2.216]], "relaxed_in": "r²SCAN+rVV10"}, "bulk_crystal": {"cell": {"a": 3.718, "b": 13.598, "c": 15.562}, "sites": [["Pd", "4a", 0, 0, 0], ["Ta", "4c", 0, 0.4877, 0.25], ["Te", "4c", 0, 0.8308, 0.25], ["Te", "8f", 0, 0.0985, 0.15], ["Te", "8f", 0, 0.3905, 0.0815]], "relaxed_in": "r²SCAN+rVV10", "starting_structure": "a guess, made by putting other elements into another crystal's structure, and relaxing or resizing it with learned potentials"}}, "values": {"exfoliation_energy_meV_per_Å2": 21.4, "exfoliation_energy_meV_per_atom": 88, "layer_band_gap_eV": 0.0, "layer_states_at_fermi_level_per_eV_per_atom": 0.18, "layer_work_function_eV": 4.84, "layer_magnetic_order": "none", "layer_thickness_between_outermost_nuclei_Å": 4.43, "layer_strain_when_freed_percent": {"least": -0.7, "greatest": 0.6}, "layer_spacing_in_the_crystal_Å": 6.8, "shortest_contact_between_layers_Å": 3.98}, "ground_state": {"method": "r²SCAN+rVV10", "program": "dft", "energy_above_hull_meV_per_atom": 0, "magnetic_order": "none"}, "run_times": {"this_property": ["r²SCAN+rVV10 single point, 10 runs (14 atoms): from 18 s (60 k-points, cell with vacuum) to 76 s (600 k-points) on 16 vCPUs (AMD EPYC), summing to 7.5 min.", "r²SCAN+rVV10 relaxation in a fixed cell, 4 runs (14 atoms, 60 k-points, cell with vacuum): from 27 s to 39 s (both of those: 5 steps) on 16 vCPUs (AMD EPYC), summing to 2.1 min.", "r²SCAN+rVV10 single point with band energies (14 atoms, 60 k-points, bands at 74 k-points, cell with vacuum): 53 s on 16 vCPUs (AMD EPYC).", "Together these used 2.8 vCPU-hours."]}}